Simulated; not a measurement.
{"material": "amorphous Si₂₉Ga₈Te₆₃", "nominal_atomic_percent": {"Ga": 8.0, "Si": 29.0, "Te": 63.0}, "how_its_cells_were_made": "A learned potential (a NEP) cooled 6 melts of about 100 atoms (starting temperature 1200 K) at 0.7 K/ps, under 0.3 GPa, and another, PET-MAD, annealed them. VASP, in r²SCAN+rVV10 without spin, then relaxed each glass's atoms and volume at 0 K. The melts were cooled under a load, which was chosen to bring six trial glasses near their measured densities. So fast a quench leaves more disorder than a real glass has, and the composition may really crystallise or unmix.", "cell": "Number 2 of 6. One cell's values scatter about the glass's.", "atoms_in_the_cell": {"Ga": 8, "Si": 29, "Te": 63}, "structure": {"method": "A learned potential's quench, last relaxed in r²SCAN+rVV10 by our DFT code.", "cubic_cell_side_angstrom": 15.212, "positions_angstrom": {"Ga": [[13.02, 10.83, 14.91], [6.4, 9.39, 11.35], [7.6, 10.95, 5.02], [3.29, 4.28, 7.22], [1.43, 11.51, 7.6], [11.05, 10.01, 11.52], [10.09, 13.12, 10.54], [12.58, 7.34, 14.0]], "Si": [[10.6, 12.68, 3.3], [3.83, 1.43, 4.52], [6.64, 4.85, 1.99], [11.45, 0.72, 8.77], [12.37, 1.27, 2.43], [1.87, 13.03, 9.43], [0.32, 2.73, 3.88], [14.78, 9.44, 6.2], [1.56, 4.54, 10.59], [12.1, 13.9, 0.55], [4.67, 11.85, 13.74], [3.91, 4.5, 10.84], [0.93, 6.28, 3.87], [11.35, 6.08, 10.65], [2.6, 3.14, 3.51], [13.75, 7.31, 0.93], [10.58, 4.38, 9.25], [9.95, 7.99, 10.72], [9.16, 1.15, 8.92], [5.32, 11.87, 7.91], [5.42, 2.91, 1.35], [2.89, 7.51, 12.38], [7.12, 7.26, 3.91], [2.01, 1.06, 11.4], [4.83, 0.58, 13.22], [11.74, 7.3, 7.44], [2.99, 10.82, 12.4], [10.1, 0.64, 5.32], [10.02, 6.6, 1.27]], "Te": [[11.52, 11.22, 9.12], [5.96, 1.24, 3.17], [13.34, 6.7, 9.24], [11.62, 14.43, 6.75], [6.3, 2.42, 14.24], [0.35, 0.82, 5.54], [5.59, 13.03, 2.16], [10.42, 11.99, 0.79], [9.98, 5.52, 7.03], [12.22, 5.07, 12.76], [1.25, 8.7, 4.41], [7.23, 10.8, 2.42], [13.93, 9.68, 1.82], [4.96, 5.56, 8.84], [13.39, 9.46, 12.65], [4.46, 1.87, 10.85], [6.76, 13.12, 6.26], [10.2, 8.26, 14.65], [0.23, 9.36, 8.58], [0.89, 4.23, 8.21], [11.35, 2.6, 4.27], [3.79, 9.14, 10.6], [3.43, 12.13, 0.75], [11.15, 1.0, 0.23], [12.21, 5.59, 1.99], [6.28, 13.76, 13.24], [0.64, 2.93, 12.27], [6.73, 8.59, 5.98], [8.76, 4.48, 0.68], [14.6, 2.04, 1.63], [4.52, 5.66, 13.01], [0.86, 0.14, 9.38], [12.62, 2.94, 8.77], [12.83, 8.05, 5.33], [14.82, 11.91, 5.71], [8.37, 1.88, 6.63], [9.98, 8.97, 8.23], [8.72, 3.14, 10.38], [0.68, 6.63, 11.7], [7.71, 7.09, 11.29], [6.31, 9.97, 13.9], [0.82, 6.17, 1.29], [7.97, 14.4, 9.81], [2.97, 3.2, 1.04], [8.94, 14.56, 3.46], [12.28, 14.53, 10.67], [12.91, 13.96, 3.05], [7.06, 4.78, 4.48], [3.65, 10.54, 6.65], [7.19, 10.77, 9.28], [5.69, 7.18, 1.78], [13.91, 13.23, 14.24], [2.48, 14.87, 13.47], [2.22, 9.12, 14.18], [10.34, 11.11, 5.19], [14.41, 4.75, 4.93], [4.33, 13.24, 9.83], [9.42, 8.0, 3.3], [0.91, 11.92, 11.53], [3.26, 5.36, 4.6], [9.61, 11.79, 12.69], [4.4, 1.94, 6.89], [2.35, 14.61, 4.24]]}}, "density": {"method": "The volume that VASP's r²SCAN+rVV10 gave after the learned potential's quench.", "known_error": "It was about 4% under the measured density in 32 chalcogenide glasses and films.", "g_per_cm3": 4.44}, "thermal_conductivity": {"method": "Calculated by the harmonic theory of Allen and Feldman, in r²SCAN+rVV10 without spin, by our plane-wave PAW DFT code. That relaxed the cell's atoms again at its volume, to 0.003 eV/Å, and found its force constants by perturbation theory, at 420 eV and Γ. They were interpolated to 4×4×4 wavevectors, with the long-ranged forces of the Born charges. A mode's diffusivity sums its couplings to the others by the heat flux, and we gave that sum's delta function a Gaussian's standard deviation of 0.35 meV, which is four spacings of the lower half of the modes. The modes have Bose–Einstein statistics, and the structure is frozen at every temperature. Anharmonicity, the long free paths of sound waves, any electrons' heat and a film's interfaces are left out.", "known_error": "It usually reads low, and it failed its check on changes. For about 35 chalcogenide glasses and films at room temperature, it gave a median of about 0.75 of the measured value, and 0.6 to 1.15 for eight in ten. Most bulk selenides read about 0.7, as did Ge₂Sb₂Te₅, the best-measured film, while one laboratory's films and two Te-rich glasses mostly read high. It followed the changes among bulk Ge–Ga–Se glasses, but among like tellurides it did worse than assuming none. Other temperatures are unchecked, and many such glasses soften or crystallise below 600 K.", "at_300_k_w_per_m_k": 0.118, "along_x_y_and_z_at_300_k_w_per_m_k": [0.103, 0.147, 0.105], "by_temperature_w_per_m_k": {"100 K": 0.107, "150 K": 0.113, "200 K": 0.116, "250 K": 0.117, "300 K": 0.118, "400 K": 0.12, "500 K": 0.12, "600 K": 0.12}}, "dielectric_response": {"method": "Perturbation theory in r²SCAN+rVV10 by our DFT code, on one shifted k-point, with the ions' part from the harmonic modes at Γ. One soft mode can dominate that part in a cell.", "known_error": "These weren't checked against measurements, and defect levels in a quenched cell's gap can inflate them. In 99 chalcogenide cells the electronic constant was a median 6% above that of a method in VASP, and the static one 9%. In this cell, the program warned that the k-points may be too few for this response.", "electronic_dielectric_constant": 8.5, "static_dielectric_constant": 11.3, "mean_born_charges_e": {"Ga": 2.08, "Si": 1.72, "Te": -1.06}}, "run_times": ["r²SCAN+rVV10 relaxation, perturbation theory with a field and Allen–Feldman sums in our DFT code (100 atoms): 3,779 s on 16 vCPUs (AMD EPYC)."]}